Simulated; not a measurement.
{"fragment": "cyclo[C(CH2)CHCHCHCH]", "formula": "C6H6", "face": "Rh(100)", "about": "Part of a network of reactions for the thermal atomic layer deposition of Rh on itself. The slab was cut from the crystal at rev-vdW-DF2's lattice (a = 3.811 Å), and is 7.6 Å thick, with its lowest 60% of atoms held. In rev-vdW-DF2 its surface energy is 14% above that of the lowest face that was tried, (111). In rev-vdW-DF2's tests of this slab with Cl, CO and an adatom, a finer k-mesh than the energies' moved an energy of adsorption by up to 0.01 eV (0.6%), a wider cell (where the site was the same) by 0.007 eV (0.4%), and more held layers by 0.02 eV (1.1%), where the percentages are of those energies' mean size.", "method": "Plane-wave PAW DFT. rev-vdW-DF2 made the structures and vibrations, from starts that learned potentials proposed, and r²SCAN+rVV10, optB88-vdW and RPBE are single points on those structures. optB88-vdW is close kin to rev-vdW-DF2, so their agreement shows little, and RPBE has no dispersion, so it binds large fragments too weakly. A star marks what is adsorbed. Each fragment is alone in its cell on a clean face, where a film that grows is crowded and rough. Energies are electronic, with no zero-point energy unless they say so. The slab is Rh80, with its lowest 48 atoms held, in a cell of 1.16 nm² by 22.5 Å, with a dipole correction. Its k-mesh is 2×2 shifted for structures and 3×3 for energies, which are extrapolated from a Gaussian smearing of 0.2 eV. Each energy had a search for lower electronic states. rev-vdW-DF2's also tested for a magnet, and the other methods have spin only where it found one. Free molecules and solids were relaxed in rev-vdW-DF2 too, in cells and meshes of their own, and each method has one cutoff for them and the slab. Atoms count as bonded within 1.22 times the sum of their covalent radii plus 0.1 Å, and hollows of different stacking aren't told apart. Wavenumbers are with the slab held still, so by the reduced mass the stretch of a bond to one of its atoms is too low, by up to about half where that atom is much the lighter.", "search": "The learned potential PET-MAD relaxed 112 starts, which were made by docking it at random sites. It then tried 96 changes to the lowest. Another learned potential relaxed 144 more starts. DFT relaxed 3 of the proposed structures.", "known_errors": ["Against 9 binding energies of H, O and small molecules on Ru, Rh and Ir, derived from measurements, the mean absolute error was 0.33 eV (29% of the mean size) in rev-vdW-DF2, 0.49 (43%) in r²SCAN+rVV10, 0.33 (29%) in optB88-vdW and 0.29 (25%) in RPBE. In rev-vdW-DF2, all of them were too strong. RPBE's error is mostly that of NH₃ and two alkanes, which it binds too weakly or not at all. In rev-vdW-DF2, 7 differences between them of over 0.2 eV (0.61 on average) were 25% off, and 100% had the right sign. So rev-vdW-DF2 missed our pass mark (0.2 eV and 25%, with differences under 50% off and 85% right in sign). Trends between faces are barely tested. No measured case had a halogen, a precursor or a large ligand, or was on Mo or a compound.", "A random 75 early fragments were searched again, about three times as hard and from another seed. In rev-vdW-DF2 that found a state over 0.1 eV lower (3% of a mean formation energy) in 6 of them, by at most 0.8 eV. The larger ones among them had had about 50 to 65 starts on PET-MAD, where later ones have 112."], "first_starts_that_became_something_else_on_PET-MAD": {"cyclo[C(CH2)CCHCHCH]* + H*": 9, "cyclo[C(CH2)CHCCHCH]* + H*": 3, "cyclo[C(CH)CHCHCHCH]* + H*": 1}, "adsorption_energy_eV": {"reaction": "cyclo[C(CH2)CHCHCHCH](g) → cyclo[C(CH2)CHCHCHCH]*", "rev-vdW-DF2": -4.06, "r²SCAN+rVV10": -4.57, "optB88-vdW": -3.9, "RPBE": -2.34, "range": "2.23 eV, 60% of their mean size (0.67 eV without RPBE)", "signs": "agree"}, "formation_energy_eV": {"reaction": "6 CH4(g) → cyclo[C(CH2)CHCHCHCH]* + 9 H2(g)", "rev-vdW-DF2": 3.78, "r²SCAN+rVV10": 4.26, "optB88-vdW": 3.87, "RPBE": 6.1, "range": "2.32 eV, 52% of their mean size (0.48 eV without RPBE)", "signs": "agree"}, "desorption": {"about": "Whole, by detailed balance with an ideal gas, assuming that every collision sticks with no barrier, on 15 sites a nm². It may react sooner. The adsorbate's atoms vibrate harmonically on a rigid slab, with imaginary modes and those under 50 cm⁻¹ raised to that, which understates the entropy of what is loosely bound.", "°C": [200, 300, 400], "rev-vdW-DF2_zero_point_change_on_adsorbing_eV": 0.0, "free_energy_of_adsorption_at_10_Pa_eV": {"rev-vdW-DF2": [-2.67, -2.38, -2.09], "r²SCAN+rVV10": [-3.18, -2.89, -2.61], "optB88-vdW": [-2.51, -2.22, -1.94], "RPBE": [-0.95, -0.66, -0.37]}, "log10_rate_constant_per_s": {"rev-vdW-DF2": [-24.4, -17.0, -11.8], "r²SCAN+rVV10": [-30.0, -21.5, -15.6], "optB88-vdW": [-22.8, -15.6, -10.6], "RPBE": [-6.1, -1.8, 1.1], "range": [23.9, 19.7, 16.7], "range_without_RPBE": [7.2, 5.9, 5.0]}}, "in_rev-vdW-DF2": {"bonded": "C to 1 Rh (×6)", "bonds_to_the_slab_Å": {"C1–Rh(s)": [2.14], "C4–Rh(s)": [2.24], "C5–Rh(s)": [2.13], "C7–Rh(s)": [2.22], "C9–Rh(s)": [2.22], "C11–Rh(s)": [2.13]}, "own_bonds_Å": {"C1–C4": 1.42, "C4–C5": 1.48, "C5–C7": 1.47, "C7–C9": 1.43, "C4–C11": 1.48, "C9–C11": 1.47}, "bader_charge_e": -0.18, "bader_charges_e": {"C1": -0.09, "C4": -0.06, "C5": -0.09, "C7": -0.09, "C9": -0.09, "C11": -0.09}, "work_function_eV": {"clean": 5.37, "with_it": 4.57}, "d_band_centre_of_the_bonded_atoms_when_clean_eV": -1.69, "largest_move_of_a_slab_atom_Å": 0.14, "wavenumbers_cm-1": "91 100 110 313 317 358 379 404 577 598 648 710 756 762 769 797 867 871 903 920 964 973 1031 1189 1192 1249 1309 1334 1369 1450 3005 3016 3019 3085 3090 3102", "poses_and_their_eV_above_it_on_the_structures_mesh": [["C to 1 Rh (×6)", 0.0], ["C to 1 Rh (×6)", 0.2]], "structure_Å": "C1 0.00 0.00 2.24; H2 0.31 1.00 2.57; H3 -1.00 -0.31 2.57; C4 1.00 -1.00 2.07; C5 2.46 -0.76 2.06; H6 2.87 0.10 2.60; C7 3.09 -2.08 2.16; H8 4.11 -2.22 2.53; C9 2.08 -3.09 2.16; H10 2.22 -4.11 2.53; C11 0.76 -2.46 2.06; H12 -0.10 -2.87 2.60; Rh(s) 0.21 -0.21 0.13; Rh(s) 2.94 -0.25 0.05; Rh(s) 2.98 -2.97 0.13; Rh(s) 0.25 -2.94 0.05"}, "run_times": ["a search for a fragment's poses with the learned potential PET-MAD (92 atoms): 626 s on 16 vCPUs (AMD EPYC).", "relaxations with a learned potential, and not DFT (92 atoms): 23 s on one shared H100.", "rev-vdW-DF2 relaxation of a slab, 4 runs (80 to 92 atoms): 67 to 141 s each on 16 vCPUs (AMD EPYC, Intel Xeon).", "rev-vdW-DF2 single point on a slab, with a search for lower electronic states, 3 runs (80 to 92 atoms): 26 to 531 s each on 16 vCPUs (AMD EPYC).", "r²SCAN+rVV10 single point on a slab, with a search for lower electronic states, 2 runs (80 to 92 atoms): 309 to 798 s each on 16 vCPUs (Intel Xeon).", "optB88-vdW single point on a slab, with a search for lower electronic states, 2 runs (80 to 92 atoms): 98 to 106 s each on 16 vCPUs (Intel Xeon).", "RPBE single point on a slab, with a search for lower electronic states, 2 runs (80 to 92 atoms): 41 to 48 s each on 16 vCPUs (AMD EPYC, Intel Xeon).", "rev-vdW-DF2 force constants of an adsorbate by finite differences in the DFT code, 2 runs (92 atoms): 854 to 1,425 s each on 16 vCPUs (AMD EPYC, Intel Xeon)."]}